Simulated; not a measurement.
{"material": "amorphous Ti₅₃Nb₄₇ oxide", "family": "optical oxide films and glasses", "design": {"base": "Ti", "second": "Nb", "second_percent": 47, "third": null, "third_percent": 0, "fourth": null, "fourth_percent": 0}, "nominal_atomic_percent": {"Nb": 14.53, "O": 69.09, "Ti": 16.38}, "method": "The learned potential PET-MAD-S 1.6 cooled 6 melts of about 97 atoms (starting temperature 3100 to 4000 K) at 69 to 89 K/ps, with its pressure corrected to DFT's, to 45% of their starting temperature, and then to 300 K in a few ps. r²SCAN+rVV10 then relaxed each glass's atoms and volume at 0 K. Springs kept the hot anions from pairing. So fast a quench leaves more disorder than a real glass has, and the composition may really crystallise or unmix. VASP then calculated the cells in r²SCAN+rVV10 at one k-point, without spin. A cell counts as relaxed if no force is over 0.15 eV/Å. A learned potential proposes how the ions follow a strain or a field, and directions in which it slides are pinned. That can leave one cell's modulus a fifth too high. The moduli are Voigt's averages, an upper bound. Neighbours are counted within 1.32 times the cation's usual distance to its three nearest anions, and their means are over the cations. The mean bond length averages each kind of bond's median. The formation energy is from the elements' crystals and molecules, whose runs had their own cutoff and k-meshes, with no correction. The electrons' responses are plain r²SCAN's. The spectrum is of independent electrons on a finer mesh, with the empty bands raised by HSE06's shift. Tauc's line is fitted where α is 30,000 to 200,000 per cm, and no gap is given where it ends well below the cells' lowest transitions. The index is at 633 nm, from ε∞ in a finite field, with that spectrum's dispersion.", "check_against_measurements": {"summary": "Against measurements on dense films and bulk glasses of oxides and oxynitrides, this method's mean error, and its root-mean-square error in a change, were: density 1% low and 5% (45 cases); Young's modulus 18% low and 21% (29 cases); index 1% high and 3% (34 cases); dielectric constant κ 3% low and 37% (76 cases); Tauc gap 13% low and 23% (31 cases, and 1 with no value). Over amorphous materials of all sorts, they were 1% high and 2% for 50 bond lengths, and 1% high and 13% for 53 coordination numbers. No formation energy or thermal conductivity was compared.", "properties": {"density": {"bar": "met", "least_change_taken_as_resolved": "12%"}, "Young's modulus": {"bar": "missed, with an error in a change of 21% (23% among films), against a bar of 11% and 64% for predicting no change", "least_change_taken_as_resolved": "26%"}, "refractive index": {"bar": "missed, with an error in a change of 4.1% among films, against a bar of 3.5% and 19% for predicting no change", "least_change_taken_as_resolved": "7%"}, "dielectric constant κ": {"bar": "missed, with an error in a change of 37% (45% among films), against a bar of 15% and 90% for predicting no change", "least_change_taken_as_resolved": "57%"}, "Tauc gap": {"bar": "missed, with an error in a change of 23%, against a bar of 9% and 39% for predicting no change", "least_change_taken_as_resolved": "26%"}, "mean bond length": {"bar": "missed, with an error in a change of 2.7% among films, against a bar of 2% and 22% for predicting no change", "least_change_taken_as_resolved": "4%"}, "mean coordination number": {"bar": "missed, with an error in a change of 13% (15% among films), against a bar of 10% and 69% for predicting no change", "least_change_taken_as_resolved": "17%"}}}, "density_g_per_cm3": {"mean": 4.248, "standard_error": 0.061, "cells": 6}, "youngs_modulus_gpa": {"mean": 94.011, "standard_error": 4.717, "cells": 6}, "refractive_index": {"mean": 2.328, "standard_error": 0.027, "cells": 4}, "static_dielectric_constant": {"mean": 26.398, "standard_error": 1.54, "cells": 4}, "tauc_gap_ev": {"mean": 4.038, "standard_error": 0.047, "cells": 4}, "mean_coordination": {"mean": 5.689, "standard_error": 0.071, "cells": 6}, "mean_bond_length_angstrom": {"mean": 1.956, "standard_error": 0.009, "cells": 6}, "formation_energy_ev_per_atom": {"mean": -3.062, "standard_error": 0.003, "cells": 6}, "reuss_lower_bound_on_youngs_modulus_gpa": 71.23, "neighbours": {"Nb": {"O": {"number": 5.869, "median_distance_angstrom": 1.987}}, "O": {"Nb": {"number": 1.226, "median_distance_angstrom": 1.987}, "Ti": {"number": 1.321, "median_distance_angstrom": 1.928}}, "Ti": {"O": {"number": 5.531, "median_distance_angstrom": 1.928}}}, "spectrum": {"note": "Near and below the gap it includes the defect states that so fast a quench leaves.", "photon_energy_ev": [3.0, 3.5, 4.0, 4.5, 5.0, 5.5, 6.0, 6.5, 7.0], "epsilon_2": [0.0, 0.0, 0.026, 1.034, 3.971, 6.249, 6.848, 6.688, 6.24]}, "notes_on_the_results": {"remarks": ["HSE06's highest filled and lowest empty levels at Γ, which may be a defect's, lie 4.23, 4.25, 3.95, 4.07 eV apart in the cells. It puts the six levels on each side of the gap 1.13 eV further apart, on average, than r²SCAN does.", "Tauc's line is fitted to the cells' mean r²SCAN spectrum of independent electrons, raised by that much, where α is 30,000 to 200,000 cm⁻¹. α first reaches 10,000 cm⁻¹ at 4.20 eV and 100,000 cm⁻¹ at 4.60 eV.", "The cells' own indices are 2.276, 2.305, 2.400, 2.328, and those cells' mean density is 4.290 g/cm³."]}, "run_times": ["melt and quench on the learned potential PET-MAD-S 1.6 (with VASP's single points, to correct its pressure), 6 runs (97 atoms): 6,714 to 12,232 s each on 4 vCPUs (AMD EPYC).", "r²SCAN+rVV10 relaxation in VASP, 6 runs (97 atoms): 316 to 1,479 s each on 16 vCPUs (AMD EPYC, Intel Xeon).", "r²SCAN response to a field in VASP, 4 runs (97 atoms): 2,113 to 3,486 s each on 16 vCPUs (AMD EPYC).", "r²SCAN+rVV10 force constants in VASP, 4 runs (97 atoms): 880 to 1,146 s each on 16 vCPUs (AMD EPYC, Intel Xeon).", "r²SCAN+rVV10 elastic constants in VASP, 6 runs (97 atoms): 1,060 to 1,784 s each on 16 vCPUs (AMD EPYC, Intel Xeon).", "HSE06 levels in VASP, 4 runs (97 atoms): 226 to 366 s each on 16 vCPUs (AMD EPYC).", "r²SCAN optical spectrum in VASP, 4 runs (97 atoms): 661 to 990 s each on 16 vCPUs (AMD EPYC)."]}